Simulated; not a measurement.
{"series": "Capture at the levels of Pd_Al in wurtzite AlN", "what_changes": "the charge", "about": "These values are gathered from the members' own records, and the series may have further members that aren't given here. A pair of members is compared in the methods that have both. The methods disagree on it if two put it in opposite orders, each by more than any stated margin, and it's otherwise too close to tell if one is within that margin. Signs are counted likewise. A percentage is null where the mean size is within the margin. Agreement between methods doesn't show that they're right.", "quantities": [{"quantity": "the level above the valence band, in eV", "methods_and_checks": ["DFT, in supercells of 120 to 224 sites, with the screened hybrid HSE06, r²SCAN with 1/ε∞ of exact exchange (DD-r²SCAN), the middle-range hybrid HISS and plain r²SCAN. Each has its own band edges and its own curves, along the line between the two charges' minima. A small v is a vacancy. HSE06's levels passed their lab check, missing 55 measured ones, mostly in Si, Ge and GaN, by 0.13 eV on average (10% of the gap), while HISS's and r²SCAN's failed it. HSE06's differences within a host missed by 0.14 eV, nearly their own mean size, its only three in oxides were about 0.4 eV too shallow, and no gate oxide or silicon nitride was checked."], "members": [{"member": "(+2/+1)", "note": "It's outside the gap in r²SCAN.", "HSE06": 0.2, "DD-r²SCAN": 0.54, "HISS": 0.39, "r²SCAN": -0.11}, {"member": "(+1/0)", "HSE06": 1.14, "DD-r²SCAN": 1.46, "HISS": 1.36, "r²SCAN": 0.78}, {"member": "(0/-1)", "HSE06": 2.5, "DD-r²SCAN": 2.96, "HISS": 2.79, "r²SCAN": 2.12}, {"member": "(-1/-2)", "HSE06": 3.5, "DD-r²SCAN": 4.05, "HISS": 3.92, "r²SCAN": 3.07}, {"member": "(-2/-3)", "note": "Its own record has further notes.", "HSE06": 4.43, "DD-r²SCAN": 5.04, "HISS": 5.15, "r²SCAN": 3.81}], "agreement": {"margin": 0.03, "all methods": {"on_each_member's_sign": {"agree": 4}, "on_each_pair's_order": {"agree": 10, "disagree": 0}}, "DD-r²SCAN against HSE06": {"on_each_member's_sign": {"agree": 5, "disagree": 0}, "on_each_pair's_order": {"agree": 10, "disagree": 0}, "mean_difference": 0.456, "mean_absolute_difference_as_percent_of_the_mean_size": 19.4, "mean_absolute_difference_in_changes_between_members_as_percent_of_their_mean_size": 7.3}, "HISS against HSE06": {"on_each_member's_sign": {"agree": 5, "disagree": 0}, "on_each_pair's_order": {"agree": 10, "disagree": 0}, "mean_difference": 0.368, "mean_absolute_difference_as_percent_of_the_mean_size": 15.6, "mean_absolute_difference_in_changes_between_members_as_percent_of_their_mean_size": 11.6}, "r²SCAN against HSE06": {"on_each_member's_sign": {"agree": 4}, "on_each_pair's_order": {"agree": 10, "disagree": 0}, "mean_difference": -0.42, "mean_absolute_difference_as_percent_of_the_mean_size": 17.8, "mean_absolute_difference_in_changes_between_members_as_percent_of_their_mean_size": 6.4}}}, {"quantity": "the mean of the two charges' relaxation energies, in eV", "methods_and_checks": ["DFT, in supercells of 120 to 224 sites, with the screened hybrid HSE06, r²SCAN with 1/ε∞ of exact exchange (DD-r²SCAN), the middle-range hybrid HISS and plain r²SCAN. Each has its own band edges and its own curves, along the line between the two charges' minima. A small v is a vacancy. These missed their lab check: 20 in HSE06, mostly in GaN, were too large by 0.17 eV on average (53% of their mean), as an offset and not a factor, though changes within a host were good to 28%."], "members": [{"member": "(+2/+1)", "HSE06": 0.57, "DD-r²SCAN": 0.6, "HISS": 0.65, "r²SCAN": 0.48}, {"member": "(+1/0)", "HSE06": 0.66, "DD-r²SCAN": 0.67, "HISS": 0.71, "r²SCAN": 0.59}, {"member": "(0/-1)", "HSE06": 0.57, "DD-r²SCAN": 0.59, "HISS": 0.62, "r²SCAN": 0.54}, {"member": "(-1/-2)", "HSE06": 0.64, "DD-r²SCAN": 0.67, "HISS": 0.7, "r²SCAN": 0.63}, {"member": "(-2/-3)", "note": "Its own record has further notes.", "HSE06": 0.83, "DD-r²SCAN": 0.91, "HISS": 0.9, "r²SCAN": 0.81}], "agreement": {"margin": 0.03, "all methods": {"on_each_member's_sign": {"agree": 5, "disagree": 0}, "on_each_pair's_order": {"agree": 8, "disagree": 0}}, "DD-r²SCAN against HSE06": {"on_each_member's_sign": {"agree": 5, "disagree": 0}, "on_each_pair's_order": {"agree": 8, "disagree": 0}, "mean_difference": 0.034, "mean_absolute_difference_as_percent_of_the_mean_size": 5.2, "mean_absolute_difference_in_changes_between_members_as_percent_of_their_mean_size": 24.6}, "HISS against HSE06": {"on_each_member's_sign": {"agree": 5, "disagree": 0}, "on_each_pair's_order": {"agree": 8, "disagree": 0}, "mean_difference": 0.062, "mean_absolute_difference_as_percent_of_the_mean_size": 9.5, "mean_absolute_difference_in_changes_between_members_as_percent_of_their_mean_size": 13.1}, "r²SCAN against HSE06": {"on_each_member's_sign": {"agree": 5, "disagree": 0}, "on_each_pair's_order": {"agree": 8, "disagree": 0}, "mean_difference": -0.044, "mean_absolute_difference_as_percent_of_the_mean_size": 6.7, "mean_absolute_difference_in_changes_between_members_as_percent_of_their_mean_size": 34.4}}}, {"quantity": "the classical barrier to capturing an electron, in eV, where the level is in the gap and the curves give one under 2.5", "methods_and_checks": ["DFT, in supercells of 120 to 224 sites, with the screened hybrid HSE06, r²SCAN with 1/ε∞ of exact exchange (DD-r²SCAN), the middle-range hybrid HISS and plain r²SCAN. Each has its own band edges and its own curves, along the line between the two charges' minima. A small v is a vacancy. These missed their lab check: half of 16 in HSE06 were 0.12 to 2.3 eV where the measured activation energy is under 0.09, so a high one doesn't show that the real capture is slow."], "members": [{"member": "(+2/+1)", "note": "HSE06's is over 2.5."}, {"member": "(+1/0)", "note": "HSE06's is over 2.5."}, {"member": "(0/-1)", "note": "HSE06's is over 2.5. r²SCAN's rests on an extended curve."}, {"member": "(-1/-2)", "note": "DD-r²SCAN's and r²SCAN's rest on an extended curve."}, {"member": "(-2/-3)", "note": "Its own record has further notes.", "HSE06": 0.04, "r²SCAN": 0.03}]}, {"quantity": "the classical barrier to capturing a hole, in eV, where the level is in the gap and the curves give one under 2.5", "methods_and_checks": ["DFT, in supercells of 120 to 224 sites, with the screened hybrid HSE06, r²SCAN with 1/ε∞ of exact exchange (DD-r²SCAN), the middle-range hybrid HISS and plain r²SCAN. Each has its own band edges and its own curves, along the line between the two charges' minima. A small v is a vacancy. These missed their lab check: half of 16 in HSE06 were 0.12 to 2.3 eV where the measured activation energy is under 0.09, so a high one doesn't show that the real capture is slow."], "members": [{"member": "(+2/+1)", "HSE06": 0.06, "DD-r²SCAN": 0.0, "HISS": 0.02}, {"member": "(+1/0)", "r²SCAN": 0.03}, {"member": "(0/-1)"}, {"member": "(-1/-2)", "note": "HSE06's is over 2.5. r²SCAN's rests on an extended curve."}, {"member": "(-2/-3)", "note": "Its own record has further notes. HSE06's is over 2.5."}]}]}